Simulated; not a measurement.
{"formula": "Cs2UCl6", "space_group": "P-3m1", "property": "band gap", "method": {"name": "HSE06, without phonons or spin–orbit coupling", "program": "dft", "known_error": "We have no test on such magnets, and in our tests on four magnetic dioxides of actinides HSE06 missed the measured gap by 0.3 eV on average."}, "notes": ["The least direct gap is taken within one spin.", "Spin–orbit coupling, which is left out, splits a partly filled f shell, and may change this gap markedly.", "The remaining notes are on the crystal's structure and ground state.", "The ground state's moments on uranium are the spins alone, without the orbital moments that spin–orbit coupling brings. The real moments on uranium, and their order, may be quite different, or they may vanish.", "r²SCAN+U can choose the wrong magnetic order, or give one to a crystal that really has none."], "caution": "Some of these results are doubtful; see the notes after them.", "values": {"band_gap_eV": 3.19, "gap_type": "indirect", "valence_top_at": "A", "conduction_bottom_at": "M", "least_direct_gap_eV": 3.28, "least_direct_gap_at": "L", "band_gap_with_spin_orbit_eV": null, "sizes_of_the_largest_moments_within_atomic_spheres_μB": {"U": 1.87}}, "measured": ["Measured: optical gap 3.17 eV (single crystal, UV absorption at 200-400 nm)."], "structure": {"cell": {"a": 7.533, "c": 6.126}, "sites": [["Cs", "2d", "1/3", "2/3", 0.2669], ["U", "1a", 0, 0, 0], ["Cl", "6i", 0.1673, 0.8327, 0.7597]], "relaxed_in": "r²SCAN+U (U = 1 eV on uranium)", "starting_structure": "a measured one from the Crystallography Open Database"}, "ground_state": {"method": "r²SCAN+U", "program": "dft", "energy_above_hull_meV_per_atom": 0, "band_gap_eV": 1.8, "band_gap_with_spin_orbit_eV": 1.52, "magnetic_order": "ferromagnetic", "kind_of_order_is_decided_in_this_method": false}, "notes_on_the_results": {"notes": ["Both edges belong to the majority spin.", "HSE06's state is the lower of two that were found with the d or f orbitals filled differently, by 88 meV per atom.", "HSE06 with spin–orbit coupling isn't set up here for magnets. The change that the coupling makes in r²SCAN+U would leave a gap of 2.91 eV, but what it does to this partly filled shell there needn't hold in HSE06.", "The remaining notes are on the crystal's structure and ground state.", "The magnetic order is undecided, since the lowest states are too close to rank with confidence.", "The gap depends on the order: in r²SCAN+U and on the same k-points, another state, with opposed spins and no net moment, has a gap that is 0.09 eV wider."]}, "run_times": {"this_property": ["HSE06 single point with band energies, 2 runs (9 atoms, 36 k-points, bands at 2 k-points, spin-polarised): 95 s to 3.1 min each on 16 vCPUs (AMD EPYC).", "PBEsol+U single point, 2 runs (9 atoms, 9 k-points, spin-polarised): 5 s each on 4 vCPUs (AMD EPYC).", "PBEsol+U search for the lowest filling of the orbitals (9 atoms, 9 k-points, spin-polarised, light settings): 14 s on 4 vCPUs (AMD EPYC).", "Together these used 77 vCPU-minutes."]}}